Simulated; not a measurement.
{"series": "Ions by the loss of NtBu from Nb(NtBu)Hₙ, in the gas", "what_changes": "the number of H ligands, n", "about": "These values are gathered from the members' own records, and the series may have further members that aren't given here. A pair of members is compared in the methods that have both. The methods disagree on it if two put it in opposite orders, each by more than any stated margin, and it's otherwise too close to tell if one is within that margin. Signs are counted likewise. A percentage is null where the mean size is within the margin. Agreement between methods doesn't show that they're right.", "quantities": [{"quantity": "the threshold at 0 K of dissociative attachment, with the electron on what is lost, in eV", "methods_and_checks": ["A threshold is the least energy that an electron has to bring for the parts at rest, with no barrier or resonance calculated, and a negative one means that the step gives out energy. Single points in PySCF, in a triple-zeta basis with diffuse functions (quadruple zeta for CCSD(T)), on ωB97X-D3(BJ) structures, with a shared spin–orbit shift and, unless the value is vertical, zero-point energy. A member may never have been made. Each ion has the lowest form that any start reached. Other isomers weren't searched for, and may lie lower. Thresholds of attachment aren't checked against measurements."], "members": [{"member": "e⁻ + Nb(NtBu) → Nb + NtBu⁻", "note": "ωB97M-V is 0.45 eV from CCSD(T) for this value, so the main value is unsure.", "ωB97M-V": 4.76, "PBE0-D3(BJ)": 4.89, "r²SCAN-D4": 4.8, "B2GP-PLYP-D3(BJ)": 5.35, "CCSD(T)": 5.21}, {"member": "e⁻ + Nb(NtBu)H → NbH + NtBu⁻", "note": "ωB97M-V is 0.38 eV from CCSD(T) for this value, so the main value is unsure.", "ωB97M-V": 4.99, "PBE0-D3(BJ)": 5.03, "r²SCAN-D4": 4.96, "B2GP-PLYP-D3(BJ)": 5.5, "CCSD(T)": 5.37}, {"member": "e⁻ + Nb(NtBu)H2 → NbH2 + NtBu⁻", "note": "ωB97M-V is 0.42 eV from CCSD(T) for this value, so the main value is unsure.", "ωB97M-V": 5.25, "PBE0-D3(BJ)": 5.29, "r²SCAN-D4": 5.26, "B2GP-PLYP-D3(BJ)": 5.8, "CCSD(T)": 5.66}, {"member": "e⁻ + Nb(NtBu)H3 → NbH3 + NtBu⁻", "note": "ωB97M-V is 0.52 eV from CCSD(T) for this value, so the main value is unsure. NbH3 keeps 1 imaginary mode, of up to 93i cm⁻¹, which pushing the atoms that way didn't remove.", "ωB97M-V": 5.49, "PBE0-D3(BJ)": 5.57, "r²SCAN-D4": 5.56, "B2GP-PLYP-D3(BJ)": 6.16, "CCSD(T)": 6.01}], "agreement": {"margin": 0.05, "all methods": {"on_each_member's_sign": {"agree": 4, "disagree": 0}, "on_each_pair's_order": {"agree": 6, "disagree": 0}}, "PBE0-D3(BJ) against ωB97M-V": {"on_each_member's_sign": {"agree": 4, "disagree": 0}, "on_each_pair's_order": {"agree": 6, "disagree": 0}, "mean_difference": 0.0725, "mean_absolute_difference_as_percent_of_the_mean_size": 1.4, "mean_absolute_difference_in_changes_between_members_as_percent_of_their_mean_size": 12.7}, "r²SCAN-D4 against ωB97M-V": {"on_each_member's_sign": {"agree": 4, "disagree": 0}, "on_each_pair's_order": {"agree": 6, "disagree": 0}, "mean_difference": 0.0225, "mean_absolute_difference_as_percent_of_the_mean_size": 0.7, "mean_absolute_difference_in_changes_between_members_as_percent_of_their_mean_size": 13.5}, "B2GP-PLYP-D3(BJ) against ωB97M-V": {"on_each_member's_sign": {"agree": 4, "disagree": 0}, "on_each_pair's_order": {"agree": 6, "disagree": 0}, "mean_difference": 0.58, "mean_absolute_difference_as_percent_of_the_mean_size": 11.3, "mean_absolute_difference_in_changes_between_members_as_percent_of_their_mean_size": 21.2}, "CCSD(T) against ωB97M-V": {"on_each_member's_sign": {"agree": 4, "disagree": 0}, "on_each_pair's_order": {"agree": 6, "disagree": 0}, "mean_difference": 0.44, "mean_absolute_difference_as_percent_of_the_mean_size": 8.6, "mean_absolute_difference_in_changes_between_members_as_percent_of_their_mean_size": 18.8}}}, {"quantity": "the threshold at 0 K of dissociative ionisation, in eV", "methods_and_checks": ["A threshold is the least energy that an electron has to bring for the parts at rest, with no barrier or resonance calculated, and a negative one means that the step gives out energy. Single points in PySCF, in a triple-zeta basis with diffuse functions (quadruple zeta for CCSD(T)), on ωB97X-D3(BJ) structures, with a shared spin–orbit shift and, unless the value is vertical, zero-point energy. A member may never have been made. Each ion has the lowest form that any start reached. Other isomers weren't searched for, and may lie lower. The check that follows covers only the members that are marked as within it. On 16 measured thresholds of dissociative ionisation (of halomethanes, three hydrides and three carbonyls), ωB97M-V is off by a mean of 0.25 eV (2.1%), which passes the limit of 3% that was set beforehand, as do its trends."], "members": [{"member": "e⁻ + Nb(NtBu) → Nb⁺ + NtBu + 2 e⁻", "note": "ωB97M-V is 0.67 eV from CCSD(T) for this value, so the main value is unsure. CCSD(T) is unsure, since its triples move it by 0.75 eV for this value. Its own record has more doubts.", "ωB97M-V": 11.63, "PBE0-D3(BJ)": 11.97, "r²SCAN-D4": 12.16, "B2GP-PLYP-D3(BJ)": 12.25, "CCSD(T)": 12.3}, {"member": "e⁻ + Nb(NtBu)H → NbH⁺ + NtBu + 2 e⁻", "note": "ωB97M-V is 0.55 eV from CCSD(T) for this value, so the main value is unsure. CCSD(T) is unsure, since its triples move it by 0.73 eV for this value.", "ωB97M-V": 12.19, "PBE0-D3(BJ)": 12.37, "r²SCAN-D4": 12.51, "B2GP-PLYP-D3(BJ)": 12.72, "CCSD(T)": 12.74}, {"member": "e⁻ + Nb(NtBu)H2 → NbH2⁺ (rearranged) + NtBu + 2 e⁻", "note": "NbH2⁺ has 1 new H–H contact at a bonding distance (0.78 Å). So this value isn't comparable with an intact ion's. ωB97M-V is 0.56 eV from CCSD(T) for this value, so the main value is unsure. CCSD(T) is unsure, since its triples move it by 0.81 eV for this value.", "ωB97M-V": 12.54, "PBE0-D3(BJ)": 12.55, "r²SCAN-D4": 12.73, "B2GP-PLYP-D3(BJ)": 13.07, "CCSD(T)": 13.1}, {"member": "e⁻ + Nb(NtBu)H3 → NbH3⁺ + NtBu + 2 e⁻", "note": "ωB97M-V is 0.55 eV from CCSD(T) for this value, so the main value is unsure. CCSD(T) is unsure, since its triples move it by 0.67 eV for this value.", "ωB97M-V": 13.78, "PBE0-D3(BJ)": 13.84, "r²SCAN-D4": 13.97, "B2GP-PLYP-D3(BJ)": 14.4, "CCSD(T)": 14.33}], "agreement": {"margin": 0.05, "all methods": {"on_each_member's_sign": {"agree": 4, "disagree": 0}, "on_each_pair's_order": {"agree": 6, "disagree": 0}}, "PBE0-D3(BJ) against ωB97M-V": {"on_each_member's_sign": {"agree": 4, "disagree": 0}, "on_each_pair's_order": {"agree": 6, "disagree": 0}, "mean_difference": 0.148, "mean_absolute_difference_as_percent_of_the_mean_size": 1.2, "mean_absolute_difference_in_changes_between_members_as_percent_of_their_mean_size": 16.3}, "r²SCAN-D4 against ωB97M-V": {"on_each_member's_sign": {"agree": 4, "disagree": 0}, "on_each_pair's_order": {"agree": 6, "disagree": 0}, "mean_difference": 0.308, "mean_absolute_difference_as_percent_of_the_mean_size": 2.5, "mean_absolute_difference_in_changes_between_members_as_percent_of_their_mean_size": 16.9}, "B2GP-PLYP-D3(BJ) against ωB97M-V": {"on_each_member's_sign": {"agree": 4, "disagree": 0}, "on_each_pair's_order": {"agree": 6, "disagree": 0}, "mean_difference": 0.575, "mean_absolute_difference_as_percent_of_the_mean_size": 4.6, "mean_absolute_difference_in_changes_between_members_as_percent_of_their_mean_size": 5.3}, "CCSD(T) against ωB97M-V": {"on_each_member's_sign": {"agree": 4, "disagree": 0}, "on_each_pair's_order": {"agree": 6, "disagree": 0}, "mean_difference": 0.583, "mean_absolute_difference_as_percent_of_the_mean_size": 4.6, "mean_absolute_difference_in_changes_between_members_as_percent_of_their_mean_size": 5.4}}}, {"quantity": "the threshold at 0 K of dissociative attachment, with the electron on what remains, in eV", "methods_and_checks": ["A threshold is the least energy that an electron has to bring for the parts at rest, with no barrier or resonance calculated, and a negative one means that the step gives out energy. Single points in PySCF, in a triple-zeta basis with diffuse functions (quadruple zeta for CCSD(T)), on ωB97X-D3(BJ) structures, with a shared spin–orbit shift and, unless the value is vertical, zero-point energy. A member may never have been made. Each ion has the lowest form that any start reached. Other isomers weren't searched for, and may lie lower. Thresholds of attachment aren't checked against measurements."], "members": [{"member": "e⁻ + Nb(NtBu) → Nb⁻ + NtBu", "note": "One determinant may give only part of the spin–orbit lowering of the free Nb⁻, so thresholds that produce it may be too high.", "ωB97M-V": 4.34, "PBE0-D3(BJ)": 4.6, "r²SCAN-D4": 4.61, "B2GP-PLYP-D3(BJ)": 4.91, "CCSD(T)": 4.68}, {"member": "e⁻ + Nb(NtBu)H → NbH⁻ + NtBu", "note": "The methods disagree on the spin of NbH⁻: the sextet is lower in PBE0-D3(BJ) and r²SCAN-D4, by up to 0.25 eV. The relaxed NbH⁻ is taken as the quartet in every method. In the reference determinant of B2GP-PLYP-D3(BJ), NbH⁻ is a mixture of spins (⟨S²⟩ is 4.09, against 3.75 for a pure quartet), which makes B2GP-PLYP-D3(BJ) less sure.", "ωB97M-V": 4.55, "PBE0-D3(BJ)": 4.7, "r²SCAN-D4": 4.72, "B2GP-PLYP-D3(BJ)": 5.13, "CCSD(T)": 4.86}, {"member": "e⁻ + Nb(NtBu)H2 → NbH2⁻ + NtBu", "note": "ωB97M-V is 0.42 eV from CCSD(T) for this value, so the main value is unsure.", "ωB97M-V": 4.58, "PBE0-D3(BJ)": 4.44, "r²SCAN-D4": 4.43, "B2GP-PLYP-D3(BJ)": 5.18, "CCSD(T)": 5.0}, {"member": "e⁻ + Nb(NtBu)H3 → NbH3⁻ + NtBu", "note": "ωB97M-V is 0.51 eV from CCSD(T) for this value, so the main value is unsure. CCSD(T) is unsure, since its triples move it by 0.64 eV for this value. Its own record has more doubts.", "ωB97M-V": 4.45, "PBE0-D3(BJ)": 4.39, "r²SCAN-D4": 4.4, "B2GP-PLYP-D3(BJ)": 5.13, "CCSD(T)": 4.95}], "agreement": {"margin": 0.05, "all methods": {"on_each_member's_sign": {"agree": 4, "disagree": 0}, "on_each_pair's_order": {"agree": 1, "disagree": 4, "too_close_to_tell": 1}}, "PBE0-D3(BJ) against ωB97M-V": {"on_each_member's_sign": {"agree": 4, "disagree": 0}, "on_each_pair's_order": {"agree": 2, "disagree": 2, "too_close_to_tell": 2}, "mean_difference": 0.0525, "mean_absolute_difference_as_percent_of_the_mean_size": 3.4, "mean_absolute_difference_in_changes_between_members_as_percent_of_their_mean_size": 172.0}, "r²SCAN-D4 against ωB97M-V": {"on_each_member's_sign": {"agree": 4, "disagree": 0}, "on_each_pair's_order": {"agree": 2, "disagree": 2, "too_close_to_tell": 2}, "mean_difference": 0.06, "mean_absolute_difference_as_percent_of_the_mean_size": 3.6, "mean_absolute_difference_in_changes_between_members_as_percent_of_their_mean_size": 180.5}, "B2GP-PLYP-D3(BJ) against ωB97M-V": {"on_each_member's_sign": {"agree": 4, "disagree": 0}, "on_each_pair's_order": {"agree": 3, "disagree": 0, "too_close_to_tell": 3}, "mean_difference": 0.607, "mean_absolute_difference_as_percent_of_the_mean_size": 13.6, "mean_absolute_difference_in_changes_between_members_as_percent_of_their_mean_size": 42.7}, "CCSD(T) against ωB97M-V": {"on_each_member's_sign": {"agree": 4, "disagree": 0}, "on_each_pair's_order": {"agree": 3, "disagree": 1, "too_close_to_tell": 2}, "mean_difference": 0.393, "mean_absolute_difference_as_percent_of_the_mean_size": 8.8, "mean_absolute_difference_in_changes_between_members_as_percent_of_their_mean_size": 79.3}}}]}